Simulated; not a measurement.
{"formula": "SrAgAu2In", "space_group": "I-4m2", "property": "Mössbauer parameters", "of": {"nucleus": "197Au"}, "method": {"name": "r²SCAN", "program": "dft", "known_error": "Those of linear gold(I) were 11 to 38% too small, and those of square-planar gold(III) up to 1.9 mm/s off, most of all where the measured one is near zero."}, "notes": ["Spin–orbit coupling is left out, which can move the gradients at and beside Au and In. In our tests it moved some heavy elements' by next to nothing, and Bi's in Bi₂Se₃ by over half.", "The line was fitted to shifts from −1.47 to +2.45 mm/s, so one outside that range may be further off."], "structure": {"cell": {"a": 4.298, "c": 12.831}, "sites": [["Sr", "2a", 0, 0, 0], ["Ag", "2c", 0, 0.5, 0.25], ["Au", "4e", 0, 0, 0.3937], ["In", "2d", 0, 0.5, 0.75]], "relaxed_in": "r²SCAN", "starting_structure": "a calculated one from the Alexandria database"}, "values": {"sites": {"Au": {"isomer_shift_mm_per_s": null, "quadrupole_splitting_mm_per_s": -2.42, "Vzz_1e21_V_per_m2": -22.1, "asymmetry": 0.43, "Vzz_axis": "along c (towards a neighbouring Au)"}}}, "ground_state": {"method": "r²SCAN", "program": "dft", "energy_above_hull_meV_per_atom": 17, "magnetic_order": "none"}, "notes_on_the_results": {"notes": ["The parameters are for atoms at rest. Velocities are for the γ ray of 77.3 keV. The splitting has the sign of eQVzz, for the ground level's tabulated quadrupole moment Q of +547 mb (Stone, IAEA, INDC(NDS)-0833, 2021).", "At Au the isomer shift comes out as +4.52 mm/s.", "By Löwdin's projections in the DFT code, Au's d orbitals hold 9.70 electrons, and dxy + dx²−y² − (dxz + dyz)/2 − dz² is +0.02, with z along the axis of Vzz. These counts move charge from anions to cations, so they compare only between sites with like neighbours, and to about 0.03 electron. A positive imbalance makes Vzz more positive, but uneven p orbitals, which aren't counted, often outweigh it.", "The isomer shift is against a source in Pt, from the density at the nucleus by a straight line that is fitted to the measured shifts of 12 sites. It misses those by nearly a fifth of their range, so the shift isn't given as a value."]}, "run_times": {"this_property": ["r²SCAN single point with electric field gradients (5 atoms, 4,000 k-points): 2.4 min on 4 vCPUs (Intel Xeon).", "r²SCAN single point with electric field gradients on a coarser k-mesh as a check (5 atoms, 1,728 k-points): 62 s on 4 vCPUs (Intel Xeon).", "r²SCAN single point (5 atoms, 800 k-points): 25 s on 4 vCPUs (AMD EPYC).", "Together these used 15 vCPU-minutes."]}}